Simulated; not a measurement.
{"formula": "CuSeO4", "space_group": "C2/c", "property": "orbital make-up of the electronic states", "method": {"name": "r²SCAN+U (U = 3 eV on Cu), with Löwdin's projections of the states", "program": "our DFT code", "known_error": "In our tests on eleven compounds of Cr to Ni, VASP's U, which acts on other orbitals than our DFT code's, gave the d states 1 to 9 points more of the valence edge, in one made the lowest empty state another band's, and moved the d states' centre up by up to 0.4 eV and the anion's p down by up to 0.6 in the five where those were compared, while another choice of orbitals often changes a share by 10 to 60% of itself."}, "notes": ["Our DFT code projects the states on free atoms' orbitals, made orthogonal by Löwdin's method, and our own script averages over energy, so counts and shares are approximate.", "A shell's centre is the mean energy of the middle 80% of its filled states, over all its element's atoms, and its marks are the means around their 10% and 90% points. Its count includes its share of the bonds, so a formally empty shell has one too.", "What a shell has below the lowest energy that is counted, as in the 2s bands of N, O and F, is left out, so its count can be short.", "Energies are from the valence-band top, and states are counted down to −12 eV. A shell may have gaps between its marks, so its centre is a mean and needn't be a level. Weight in a distant band can pull a mark far out, and the centre too.", "The U lowers the filled states of the shell that it acts on and raises the empty ones, so these figures depend on its size.", "The shares of the highest filled and the lowest empty state are means over any states that are degenerate with them. Those within 0.3 eV can differ, since a flatter band nearby can outweigh that state.", "The rest of the states lies in shells that aren't named, such as most elements' outer s, or in no orbital, as between the atoms. Most metals' empty p shells aren't projected on, so their neighbours' counts and shares take in part of that weight.", "These states are calculated without spin–orbit coupling, which would split Se 4p.", "The remaining notes are on the crystal's structure and ground state.", "In our tests on ten oxides and oxychlorides of divalent Cu, the gap in r²SCAN with a U missed measured ones by 0.4 eV on average, and was from 1.0 too narrow to 0.4 too wide.", "r²SCAN+U can choose the wrong magnetic order, or give one to a crystal that really has none."], "caution": "The crystal's structure or ground state is in some doubt; see the notes after the results.", "structure": {"cell": {"a": 7.907, "b": 5.659, "c": 7.676, "beta": 96.25}, "sites": [["Cu", "4c", 0.25, 0.25, 0], ["Se", "4e", 0, 0.0766, 0.25], ["O", "8f", 0.0232, 0.2416, 0.0766], ["O", "8f", 0.1762, 0.0812, 0.7857]], "relaxed_in": "r²SCAN+U (U = 3 eV on Cu)", "starting_structure": "a calculated one from the Alexandria database"}, "values": {"filled_shells": {"Cu 3d": {"electrons_per_atom": 9.2, "centre_eV": -3.32, "lower_mark_eV": -5.4, "upper_mark_eV": -1.6}, "Se 4p": {"electrons_per_atom": 1.4, "centre_eV": -5.98, "lower_mark_eV": -7.0, "upper_mark_eV": -3.0}, "O 2p": {"electrons_per_atom": 4.9, "centre_eV": -2.94, "lower_mark_eV": -6.9, "upper_mark_eV": -0.9}}, "shares_within_0.3_eV_of_the_valence_band_top_percent": {"O 2p": 79, "Cu 3d": 18, "the rest": 2}, "shares_within_0.3_eV_of_the_conduction_band_bottom_percent": {"Cu 3d": 66, "O 2p": 26, "Se 4p": 2, "the rest": 6}, "shares_of_the_highest_filled_state_percent": {"O 2p": 81, "Cu 3d": 17, "the rest": 2}, "shares_of_the_lowest_empty_state_percent": {"Cu 3d": 68, "O 2p": 22, "Se 4p": 3, "the rest": 6}, "other_spins_edge_below_the_valence_band_top_eV": 0.51, "other_spins_edge_above_the_conduction_band_bottom_eV": 1.21, "top_and_bottom_have_opposite_spins": true}, "ground_state": {"method": "r²SCAN+U", "program": "our DFT code", "energy_above_hull_meV_per_atom": 13, "magnetic_order": "ferromagnetic"}, "notes_on_the_results": {"notes": ["The remaining notes are on the crystal's structure and ground state.", "The crystal lies 13 meV per atom above another structure of this formula, one from the Materials Project in space group Pnma.", "The electrons with a U may settle in several states, and this is the lowest that a search found in this cell."]}, "run_times": {"this_property": ["Our DFT code, r²SCAN+U single point with density of states (12 atoms, 144 k-points, 1,152-point k-mesh for the density of states, spin-polarised): 49 s on 16 vCPUs (AMD EPYC)."]}}